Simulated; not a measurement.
{"formula": "Ca2W3O8", "space_group": "Cm", "property": "second-order optical susceptibility", "method": {"name": "r²SCAN perturbation theory to third order, for the electrons at low frequency with the ions held, on the structure from r²SCAN+U (U = 3 eV on W)", "program": "The DFT code, with our own scripts for the figures over directions", "known_error": "In our tests on CdTe, ZnGeP₂, GaAs and ZnO, whose gaps in r²SCAN are under 1.5 eV, the largest entries were 1.2, 1.2, 1.35 and 3.2 times those measured with infrared light (ZnO's by Zu et al., arXiv:2304.14532), and a smaller entry was far rougher."}, "notes": ["The response has local fields but no excitons, and keeps r²SCAN's own gap, which is about 1.2 eV on its k-mesh, though a mesh can miss the band edges.", "d is half of χ⁽²⁾, in Voigt's notation with x along a, y along b and z normal to both. Symmetry, and Kleinman's at low frequency, gives the entries that aren't listed, and all change sign in the inverted crystal.", "A powder's d is Kurtz and Perry's root mean square over orientations, which ignores phase matching. The largest d is a size, without its sign.", "Miller's ratio is the powder's d over the cube of the mean linear susceptibility.", "The values leave out spin–orbit coupling.", "The remaining notes are on the crystal's structure and ground state.", "A U works against bonds between atoms of Mo or W, and favours moments in their place. There are such bonds in this crystal, whose energy above the hull may therefore be much too high, unless the competing phases have them too.", "In our tests on oxides, the gap in r²SCAN with a U missed measured ones by 0.5 eV on average, and was about as often too wide as too narrow."], "caution": "The crystal's structure or ground state is in some doubt; see the notes after the results.", "values": {"powder_d_pm_per_V": 15.3, "largest_d_with_pump_and_harmonic_polarised_alike_pm_per_V": 26.4, "light_polarised_for_that_d": "at θ = 39° from z and φ = 180° from x", "d_pm_per_V": {"d32": 13.9, "d13": -13.5, "d31": 7.71, "d33": 6.88, "d11": -2.56, "d12": -1.87}, "refractive_indices_for_light_polarised": {"at θ = 73° from z and φ = 0° from x": 1.953, "at θ = 17° from z and φ = 180° from x": 2.522, "along b": 2.634}, "miller_ratio_pm_per_V": 0.147}, "structure": {"cell": {"a": 11.528, "b": 5.834, "c": 5.065, "beta": 105.64}, "sites": [["Ca", "2a", 0, 0, 0], ["Ca", "2a", 0.4416, 0, 0.3269], ["W", "2a", 0.714, 0, 0.0996], ["W", "4b", 0.2142, 0.2694, 0.6687], ["O", "2a", 0.1162, 0, 0.7185], ["O", "2a", 0.3082, 0, 0.5777], ["O", "2a", 0.5797, 0, 0.7378], ["O", "2a", 0.8195, 0, 0.5308], ["O", "4b", 0.117, 0.2771, 0.2647], ["O", "4b", 0.3333, 0.2698, 0.0352]], "relaxed_in": "r²SCAN+U (U = 3 eV on W)", "starting_structure": "a calculated one from the Open Quantum Materials Database"}, "ground_state": {"method": "r²SCAN+U", "program": "dft", "energy_above_hull_meV_per_atom": 170, "magnetic_order": "none"}, "notes_on_the_results": {"notes": ["The third order and the refractive indices are calculated without the U, so their gap is usually narrower than the ground state's, and the electrons' response may be too large. With the U the electrons' mean linear susceptibility is 4.55, against 4.71 without it, which by Miller's rule would multiply χ⁽²⁾ by about 0.9. Only with the U was the least direct gap checked to be wide enough for us to rely on the third order. The tests that give the known error had no crystal that needs a U.", "The remaining notes are on the crystal's structure and ground state.", "The lowest calculated mixture of competing phases rests on the fitted energy of W, with which that metal's compounds are usually off by 0.1 eV for each of its atoms, and seldom by over 0.3. Alloys and other metal-rich compounds of W are left out in r²SCAN+U, and one of them might lower the mixture."]}, "run_times": {"this_property": ["r²SCAN DFPT Raman tensors and χ⁽²⁾ with their ground state (13 atoms, 80 k-points, 150-point k-mesh for the density and further k-points of its own for the field's response): 1.8 min on 16 vCPUs (AMD EPYC)."]}}